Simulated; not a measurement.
{"formula": "Sr3CaO4", "space_group": "Cmmm", "property": "core-level shift in X-ray photoemission", "of": {"line": "Sr 3d", "reference": "strontium, in space group 225"}, "method": {"name": "r²SCAN without spin–orbit coupling, with a core electron taken out of one atom in a supercell of 64 atoms, and the valence electrons relaxed (ΔSCF). Our own script subtracts the reference crystal's result", "program": "VASP 6.6.1, with our DFT code and pydefect 0.10.1 for a charged supercell's images", "known_error": "In our tests on 16 lines of oxides with a gap, 11 shifts were 0.4 to 1.5 eV above the measured ones, by 1.1 on average, and the others, which were Ti's and those of the narrow-gap Bi₂O₂Se, were up to 0.8 below them."}, "notes": ["The hole leaves the supercell charged. The screening part includes a correction of +0.58 eV for its periodic images, with the electrons' permittivity of 3.5 that our DFT code gives in r²SCAN.", "Counted from the valence band's top, as the known error's measurements of such crystals are too, a shift tells as much of that top as of the atom's charge. Counted from the Fermi level, as most spectra are, the line would lie higher by up to that top's real distance from the conduction band. The top is r²SCAN's, whose error differs between kinds of state, so a small shift between two crystals with unlike tops may be the functional's.", "The sites of Sr are numbered as the structure lists them, and a value without a site is the mean over its atoms.", "A positive shift is a higher binding energy than the reference's. The initial-state part is from the level's depth in the ground state, and the screening part is positive where the hole is screened less well than in the reference. Satellites, vibrations and surfaces are left out.", "The level's depth is from the crystal's own cell, and the screening part from two runs of the supercell with the same settings, with the hole and without. There the hole's atom is a species of its own, and the others may have softer PAW files.", "The reference was calculated at its measured structure.", "The remaining notes are on the crystal's structure and ground state.", "The gap in r²SCAN is typically 20 to 30% too narrow, by our tests."], "structure": {"cell": {"a": 7.181, "b": 10.146, "c": 3.587}, "sites": [["Sr", "2a", 0, 0, 0], ["Sr", "4f", 0.25, 0.25, 0.5], ["Ca", "2b", 0.5, 0, 0], ["O", "4h", 0.2589, 0, 0.5], ["O", "4i", 0, 0.2551, 0]], "relaxed_in": "r²SCAN", "starting_structure": "a calculated one from the Alexandria database"}, "values": {"binding_energy_from_the_valence_band_top_eV": 130.8, "binding_energy_shift_eV": -3.4, "initial_state_part_eV": -5.04, "screening_part_eV": 1.64, "binding_energy_from_the_valence_band_top_by_site_eV": {"Sr1": 131.17, "Sr2": 130.62}, "binding_energy_shift_by_site_eV": {"Sr1": -3.03, "Sr2": -3.58}, "initial_state_part_by_site_eV": {"Sr1": -4.65, "Sr2": -5.24}, "screening_part_by_site_eV": {"Sr1": 1.62, "Sr2": 1.65}, "counted_from": "the valence band's top", "reference_counted_from": "the Fermi level"}, "ground_state": {"method": "r²SCAN", "program": "our DFT code", "energy_above_hull_meV_per_atom": 27, "magnetic_order": "none"}, "run_times": {"this_property": ["Our DFT code, r²SCAN DFPT permittivity and Born charges with their ground state (8 atoms, 80 k-points, further k-points of its own for the field's response): 17 s on 4 vCPUs (AMD EPYC).", "pydefect, image-charge correction: 3 s on 4 vCPUs (AMD EPYC).", "Its runs, timed or not, include those on its reference."]}}